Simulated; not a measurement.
{"formula": "YAu6In", "space_group": "Pmm2", "property": "plasma frequency and Fermi velocity", "method": {"name": "r²SCAN", "program": "The DFT code and BoltzTraP2 26.3.1", "known_error": "In our tests on 28 metals, its plasma frequencies missed the measured ones by 13% in the median and were mostly too high, most of all in the magnets Fe and FeSn, at 1.7 and 2.6 times the measured."}, "notes": ["BoltzTraP2 interpolated the bands from 1520 irreducible k-points. The sums over the Fermi surface are at 300 K, without spin–orbit coupling. The plasma frequency is Drude's, unscreened. All electrons are taken to have one mean free path λ, which isn't calculated. Correlations that make electrons heavier are left out."], "structure": {"cell": {"a": 5.015, "b": 5.879, "c": 5.168}, "sites": [["Y", "1a", 0, 0, 0], ["Au", "1b", 0, 0.5, 0.0021], ["Au", "1c", 0.5, 0, 0.6807], ["Au", "2g", 0, 0.2584, 0.5007], ["Au", "2h", 0.5, 0.2504, 0.1859], ["In", "1d", 0.5, 0.5, 0.6914]], "relaxed_in": "r²SCAN", "starting_structure": "a calculated one from the Open Quantum Materials Database"}, "values": {"plasma_frequency_eV": 5.2, "rms_fermi_velocity_1e5_m_per_s": 7.82, "resistivity_times_mean_free_path_1e-16_ohm_m2": 15.3, "lowest_plasma_frequency_eV": 4.98, "highest_plasma_frequency_eV": 5.56, "resistivity_times_mean_free_path_along_best_axis_1e-16_ohm_m2": 13.9, "resistivity_times_mean_free_path_along_worst_axis_1e-16_ohm_m2": 17.3}, "ground_state": {"method": "r²SCAN", "program": "dft", "energy_above_hull_meV_per_atom": 41, "magnetic_order": "none"}, "notes_on_the_results": {"notes": ["The plasma frequency is 5.56 eV along a, 5.04 along b and 4.98 along c, with a root mean square of 5.20. On their own k-mesh, these sums have 0.32 states per eV and atom at the Fermi level.", "The resistivity times λ is 13.9 × 10⁻¹⁶ Ω m² along a, 15.1 along b and 17.3 along c, with a harmonic mean of 15.3.", "The remaining notes are on the crystal's structure and ground state.", "Another structure of this formula, one from Alexandria in space group C2/m, lies 12 meV per atom below the crystal."]}, "run_times": {"this_property": ["r²SCAN single point with band energies (8 atoms, 300 k-points, bands at 96 k-points): 50 s on 4 vCPUs (Intel Xeon).", "r²SCAN single point with band energies, 7 runs (8 atoms, 300 k-points): from 16 s (bands at 320 k-points) to 58 s (bands at 760 k-points) on 16 vCPUs, summing to 3.6 min.", "BoltzTraP2, band interpolation and Boltzmann transport, 4 runs (8 atoms, 4 bands): from 8 s (588 irreducible k-points) to 25 s (1,520 irreducible k-points) on 4 vCPUs (AMD EPYC), summing to 55 s.", "Together these used 64 vCPU-minutes."]}}